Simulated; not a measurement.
{"formula": "Cs3Tl3SrI8", "space_group": "R-3m", "property": "Bader charges", "method": {"name": "r²SCAN+rVV10, with Bader's analysis of the density", "program": "our DFT code", "known_error": "In our tests on over 100 crystals, our DFT code's and VASP's mean charges of an element differed by 0.01 e in the median, and by about 0.3 e at most, in perchlorates, where our DFT code's match a calculation with all the electrons."}, "notes": ["A Bader charge is not an oxidation state: in a salt it's usually smaller, and in an alloy it also counts how the atoms share the space.", "Our own script averages the atoms' charges, and gives any maximum of the density on a bond between two like atoms of a non-metal or metalloid to those atoms.", "The values leave out spin–orbit coupling.", "The remaining notes are on the crystal's structure and ground state.", "Without spin–orbit coupling, the gap in r²SCAN+rVV10 of a halide of Tl or Pb is typically about 10% too narrow.", "With spin–orbit coupling a gap in r²SCAN+rVV10 is usually too narrow, so it needn't be nearer the real one than the gap without."], "structure": {"cell": {"a": 9.993, "c": 26.592}, "sites": [["Cs", "9d", 0.5, 0, 0.5], ["Tl", "9e", 0.5, 0, 0], ["Sr", "3a", 0, 0, 0], ["I", "6c", 0, 0, 0.2587], ["I", "18h", 0.157, 0.843, 0.0702]], "relaxed_in": "r²SCAN+rVV10", "starting_structure": "a calculated one from the Alexandria database"}, "values": {"mean_charges_e": {"Cs": 0.81, "Tl": 0.61, "Sr": 1.55, "I": -0.73}, "mean_basin_volumes_Å3": {"Cs": 41.0, "Tl": 34.6, "Sr": 20.8, "I": 56.4}}, "ground_state": {"method": "r²SCAN+rVV10", "program": "our DFT code", "energy_above_hull_meV_per_atom": 47, "magnetic_order": "none"}, "notes_on_the_results": {"notes": ["The basins leave out 9% of the cell, where the density is under 0.001 electrons per bohr³."]}, "run_times": {"this_property": ["Our DFT code, r²SCAN+rVV10 single point with Bader charges (15 atoms, 4×4×4 k-mesh): 95 s on 4 vCPUs (Intel Xeon)."]}}